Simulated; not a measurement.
{"formula": "BaMgAsF", "space_group": "P4/nmm", "property": "point defect", "of": {"defect": "Ba on Mg's site"}, "method": {"name": "r²SCAN supercell at one k-point, searched from several starting structures in PBEsol, relaxed in VASP, given its energies by single points in our DFT code, corrected for its size, and set against HSE06's band edges", "program": "VASP 6.6.1 for the supercells' structures, with our DFT code for their energies, our DFT code for the band edges and the permittivity, and pydefect 0.10.1 for the correction", "known_error": "This sort of defect wasn't checked systematically, but donors' levels deeper than 0.1 eV were 0.4 eV from measured ones on average, and anion vacancies' 0.6 eV, and localised holes were up to 0.8 eV too deep; formation energies were 0.5 eV off for Schottky and Frenkel pairs, nearly all in halides, and a like calculation of neutral oxygen vacancies was 0.8 eV off. All those tests but the oxygen vacancies' had VASP's energies for the supercells, and not our DFT code's. The cells weren't relaxed again in our DFT code, which would usually change the energies only slightly."}, "notes": ["Charges from +2 to −2 were calculated, in a supercell of 48 atoms whose images lie 9.8 Å apart. There, at one mean-value k-point, away from Γ, VASP relaxed 19 defect structures with PBEsol, and then, with r²SCAN, the best at each charge that the defect held. A relaxation stops, often at its first step in the second functional, once it is predicted to gain under 4 meV more in the first or 8 meV in the second, and that gain is counted. One that runs out of steps may have up to 50 meV left. The size correction (after Kumagai and Oba) uses a static permittivity of 13.1 to 13.7 by axis.", "F₂ is taken as no richer than at 1000 K and 1 bar, and all else is at 0 K.", "The remaining notes are on the crystal's structure and ground state.", "The gap in r²SCAN is typically 20 to 30% too narrow, by our tests."], "caution": "Some of these results are doubtful; see the notes after them.", "structure": {"origin_choice": 2, "cell": {"a": 4.397, "c": 9.608}, "sites": [["Ba", "2c", 0.25, 0.25, 0.346], ["Mg", "2a", 0.75, 0.25, 0], ["As", "2c", 0.25, 0.25, 0.8401], ["F", "2b", 0.75, 0.25, 0.5]], "relaxed_in": "r²SCAN", "starting_structure": "a calculated one, made by putting other elements into a structure from the Materials Project or the Crystallography Open Database and relaxing it with the learned potential PET-OMat"}, "values": {"host_band_gap_eV": 2.2, "stable_charges": [1, 0], "transition_levels": [{"charges": "+1/0", "above_valence_band_eV": 0.34, "below_conduction_band_eV": 1.86, "kind": "hole localised at the defect"}], "formation_energy_with_fermi_level_at_valence_band_top_eV": {"+2": null, "+1": 2.1, "0": 2.44, "-1": 4.96, "-2": 7.77}, "formation_energy_with_fermi_level_in_mid_gap_eV": 2.44, "growth_for_these_energies": {"favours_the_defect": "most", "chemical_potentials_from_elements_at_0_K_eV": {"Ba": -0.73, "Mg": -0.39}, "in_equilibrium_with": ["solid BaF₂ from the Materials Project", "solid Ba₃As₂ (structure by analogy)"]}, "opposite_growth": {"chemical_potentials_from_elements_at_0_K_eV": {"Ba": -1.3, "Mg": 0.0}, "in_equilibrium_with": ["solid BaMg₂As₂ from the Materials Project", "solid MgF₂ from the Materials Project"], "adds_to_formation_energy_eV": 0.97}, "unpaired_electrons": {"+1": 1, "0": 0}}, "ground_state": {"method": "r²SCAN", "program": "our DFT code", "energy_above_hull_meV_per_atom": 0, "magnetic_order": "none"}, "notes_on_the_results": {"notes": ["Aligned by the mean electrostatic potential, HSE06's valence-band top lies 0.24 eV below r²SCAN's, and its conduction-band bottom 0.02 eV above r²SCAN's, whose gap is 1.93 eV with the supercell's settings. Unless it is said below, a deep level stays put while those edges move, so its depth changes by that edge's shift.", "The formation energies and levels are from single points in our DFT code with r²SCAN, at the same k-point, on the structures that VASP relaxed: the perfect cell's and the defect's at charges of +2, 0, −1 and −2, and also as the trapped hole distorts it. The elements' energies are our DFT code's too, as the chemical potentials are. The structures, the spins, the orbitals that decide which states count and the relaxation that follows a capture are VASP's. So are r²SCAN's own gap and band edges above.", "At the level (+1/0) the hole is localised on a pair of As that were 4.17 Å apart. Its energy is taken from the orbital that it empties, in the distorted cell with that orbital filled, since r²SCAN would spread it out, and moves with the valence-band top from r²SCAN to HSE06. In our tests holes that spread this far over their neighbours came out 0.2 to 0.3 eV too deep in a cell of the usual size. No negative state was found to be stable in the gap (though the crossing (0/−1) lies only 0.32 eV inside the conduction band).", "At a charge of 0, it has 4 As at 2.97 Å and 4 Mg at 3.23 Å, where Mg had 4 As at 2.68 Å and 4 Mg at 3.11 Å. At a charge of +1 the defect has the localised hole. It is shared by two As, which close from 4.17 to 3.91 Å and hold 30% and 26% of its orbital.", "At a charge of +2 it or the atoms near it can rearrange, but the best such structure that was found didn't come out stable: it has 4 As at 2.97 to 3.10 Å and 4 Mg at 3.22 to 3.49 Å, where Mg had 4 As at 2.68 Å and 4 Mg at 3.11 Å, and lies 0.7 Å off the site, and one As atom has moved 1.1 Å away from the defect's site, and two As have formed a bond of 2.70 Å.", "The following capture's numbers are only for information, and aren't settled, since the carrier is loosely trapped, and in GaN such a one's emission came out 0.8 eV too low. At a charge of +1 the defect can capture an electron from the conduction-band bottom, which frees 1.86 eV. The atoms then move, by 4.7 amu^½ Å in mass-weighted distance, and give 0.43 eV to phonons, so the emission peaks at 1.43 eV. Of that relaxation, 0.20 eV is the correction for the cell's size, mostly for the ions' polarisation beyond it. The motion and its forces are only those within the cell. By the forces that set off that motion, the phonons' mean energy is 24 meV, and so the Huang–Rhys factor is 18. That makes the band 0.24 eV wide at half its height in the cold, and 0.36 eV at 300 K. The two states' parabolas cross 1.2 eV up, which is the classical barrier to capture without light. Any error in HSE06's gap passes into these energies.", "At a charge of −1 and −2, where it isn't stable, the last carriers may be the band's own, which only so small a cell holds near the defect. An electron that might trap itself beside it wasn't sought. Only the nearest neighbours are listed, so longer bonds may be left out.", "With two or more holes, this defect may have a lower structure than the search found, since the atoms around it can then bond or move in more ways than were tried. So the values that this is likeliest to change aren't given, and the others are for the structures that were found."]}, "run_times": {"this_property": ["Our DFT code, r²SCAN single point (8 atoms, 64 k-points): 8 s on 4 vCPUs (AMD EPYC).", "Our DFT code, HSE06 single point (8 atoms, 64 k-points): 23 s on 16 vCPUs (AMD EPYC).", "Our DFT code, r²SCAN single point with band energies (8 atoms, 147 k-points, bands at 4 k-points): 8 s on 4 vCPUs (AMD EPYC).", "Our DFT code, r²SCAN DFPT Γ-point phonons, permittivity and Born charges with their ground state (8 atoms, 72 k-points, further k-points of its own for the field's response): 32 s on 16 vCPUs (AMD EPYC).", "pydefect, finite-size charge corrections, 24 runs: 2 to 6 s each on 4 vCPUs, summing to 69 s.", "Our DFT code, r²SCAN single point, 6 runs (48 atoms, 1 k-point): from 17 s to 43 s (spin-polarised, charged cell) on 4 vCPUs (Intel Xeon), summing to 3.1 min.", "Our DFT code, r²SCAN single point with band energies (8 atoms, 147 k-points, bands at 16 k-points): 15 s on 4 vCPUs (Intel Xeon).", "Its runs, timed or not, include those on the perfect crystal, and any on an element, but not those behind its hull of competing phases."]}}